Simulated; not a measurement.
{"formula": "Ba2Y(BO3)2Cl", "space_group": "P2_1/m", "property": "spin–orbit splittings at the band edges", "method": {"name": "r²SCAN with spin–orbit coupling", "program": "dft", "known_error": "In our tests on 11 semiconductors with no atom heavier than tellurium, r²SCAN's split-off energies were typically 5% under the measured ones (in Carrier and Wei, arXiv:cond-mat/0403409), while its gaps are usually too narrow, and its spin splittings have had only one test against measurement (Sakano et al., arXiv:1205.3005)."}, "notes": ["The bands, and so the gap, were made self-consistent with spin–orbit coupling, with no atom moved.", "The crystal has an inversion, which with time reversal keeps every level twofold, so no band's spins are split.", "Coordinates of k are in the reciprocal axes of the conventional cell.", "The remaining notes are on the crystal's structure and ground state.", "The gap in r²SCAN is typically 20 to 30% too narrow, by our tests."], "structure": {"cell": {"a": 6.436, "b": 5.308, "c": 11.31, "beta": 96.08}, "sites": [["Ba", "2e", 0.0923, 0.25, 0.2061], ["Ba", "2e", 0.3428, 0.25, 0.5751], ["Y", "2e", 0.3471, 0.25, 0.9131], ["B", "2e", 0.6237, 0.25, 0.2746], ["B", "2e", 0.7895, 0.25, 0.9269], ["O", "2e", 0.4758, 0.25, 0.3535], ["O", "2e", 0.9924, 0.25, 0.9059], ["O", "4f", 0.2913, 0.5278, 0.7624], ["O", "4f", 0.3247, 0.5303, 0.0656], ["Cl", "2e", 0.8509, 0.25, 0.5862]], "relaxed_in": "r²SCAN", "starting_structure": "a calculated one from the Materials Project"}, "values": {"r²SCAN_gap_without_the_coupling_eV": 4.76, "r²SCAN_gap_with_the_coupling_eV": 4.76, "valence_top_at": "zone-boundary point k = (0.5, 0, 0)", "conduction_bottom_at": "Γ", "valence_spin_splitting_meV": 0, "valence_spin_splitting_coefficient_α_eV_Å": 0, "conduction_spin_splitting_meV": 0, "conduction_spin_splitting_coefficient_α_eV_Å": 0}, "ground_state": {"method": "r²SCAN", "program": "dft", "energy_above_hull_meV_per_atom": 0, "magnetic_order": "none"}, "notes_on_the_results": {"notes": ["Without the coupling, neither edge is a threefold level that lies clear of the other bands, so no split-off energy is given."]}, "run_times": {"this_property": ["r²SCAN+SOC single point with band energies (24 atoms, 24 k-points, with a search for the band edges over many further k-points): 32 s on 16 vCPUs (AMD EPYC)."]}}